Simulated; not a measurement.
{"what": "The passage of one Mn atom through monolayer GaS with one S vacancy in the upper face.", "series": ["Metals through monolayer GaS with one S vacancy in the upper face (the metal changes)", "Mn through openings in monolayer GaS (the opening changes)", "Mn through sheets with one chalcogen vacancy in the upper face (the sheet changes)"], "method": "Plane-wave PAW DFT in our DFT code, with a smooth cutoff about 480 eV, Gaussian smearing of 0.01 eV, a dipole correction and a search for lower electronic states at each minimum and top. Structures, and every value that names no other method, are from r²SCAN+rVV10 on Γ alone, at its own lattice constant. The values of HSE06+rVV10, rev-vdW-DF2, RPBE are single points at those structures, and not their own minima or saddles. HSE06's rVV10 has our DFT code's own fitted damping. RPBE has no dispersion. Each value under energies includes the change that r²SCAN+rVV10 gave on a Γ-centred 3×3 k-mesh. The periodic cell is neutral, with one guest, and the sheet free-standing, with no substrate, metal film or field. Energies are static, with no zero-point or thermal terms, and with collinear spin and no spin–orbit coupling.", "search": "The learned potential PET-MAD-S 1.6 proposed the structures: it dropped the atom on up to ten spots of each face (or of one, where they're alike) and put it at 16 random places in the sheet, all within 2.7 Å of the defect's middle, and relaxed 7 ways through, of which 1 had its minima relaxed in DFT. The minima and tops given here were then relaxed in r²SCAN+rVV10, with every atom free and the cell fixed, the tops by a climbing elastic band. The atom was also dropped into the widest channel in r²SCAN+rVV10 itself. The path is the lowest over all those hops, which may be joined through copies by symmetry. Hops that looked far lower than the highest weren't climbed. No path was tried on which the atom stays behind in place of one of the sheet's, so a lower route may exist.", "lab_check": "The barriers are unchecked, as we found no measured one for a metal's passage through a known opening. Against related measurements, mostly on supported sheets or bulk crystals, r²SCAN+rVV10 missed two of our marks. Taking a top under the free atom's energy plus 0.3 eV as passable, it gave 4 of 5 reported outcomes (3 of them inferred with DFT's help), but not the only one that was blocked, Au at bilayer silica. For K on graphene it gave a binding 46% (0.46 eV) stronger, and a height just over 7% lower, than those on graphite, against marks of 25% and 7%. It met our marks on 6 bond lengths in graphene's holes (1.2% off on average; 4 are EXAFS fits of N-doped carbon powders) and on adatoms' sites and magnetism (5 of 6 right, but not Co's site).", "known_errors": "The search can miss a lower path or minimum. A second one, with other random starts and twice the effort, moved 5 of 58 random cases' barriers by over 0.1 eV: one down by 0.4 eV (53%), and four up by 8 to 14%. Another learned potential led DFT to a barrier over 0.1 eV lower in 2 of 27 (by 4 to 5%), and to such a deeper minimum in 1 of 28 (by 7% of its binding). Cells about twice as large moved 10 barriers by 0.05 eV on average (1.5% of their mean, but 45% of the smallest), and their binding energies by up to 7%, though the cases that depend most on the k-mesh weren't among them. In 4 cases VASP, on the same structures, differed by up to 0.02 eV in the barrier (at most 8%) and up to 0.13 eV in the binding energy (29% of that one).", "definitions": "A minimum counts if the guest has pulled none of the sheet's atoms from its place and lies within 3.5 Å of the defect's axis, or else only where no other was found. A landing is the lowest such one that an atom dropped from that side relaxed into, which can lie within the sheet, or at which the proposed paths stopped at over 2.8 Å from the middle on that side, if the way from there has the same top. A barrier is the path's top over that landing, so it leaves out the energy to get away again afterwards. The binding energy is the free atom's and the empty sheet's, less that of the deepest minimum that counts, which needn't lie on the path. A height is over the sheet's middle plane, as that lies about the atom. The solid metal is Mn started in its antiferromagnetic γ form, which in r²SCAN+rVV10 slides to bcc. An atom is out of its place if it has lost over half of its bonds or, except at a landing, if the guest has taken its site. Such exchanges weren't searched for, and can lie much deeper.", "empty_sheet": {"cell": "Ga32S31", "unstrained_lattice_constant_A": 3.577, "faces_are_alike": false, "widest_straight_channel_radius_to_the_nuclei_A": 1.96, "cell_moment_muB": {"r²SCAN+rVV10": 0.0, "HSE06+rVV10": 0.0, "rev-vdW-DF2": 0.0, "RPBE": 0.0}, "highest_filled_and_lowest_empty_level_from_the_upper_vacuum_eV": {"r²SCAN+rVV10": [-6.12, -4.05], "HSE06+rVV10": [-6.36, -3.89]}, "about": "This is the lowest form that was found from starts near the plain cut. One whose atoms have hopped to other sites could be lower.", "largest_move_as_the_opening_relaxed_A": 0.27}, "free_atom_moment_muB": {"r²SCAN+rVV10": 5.0, "HSE06+rVV10": 5.0, "rev-vdW-DF2": 5.0, "RPBE": 5.0}, "outcome": "A trap lies on the path, out of which the atom has to climb about 2.5 eV in r²SCAN+rVV10, more than the barrier from above. On the way from below the atom meets a trap, out of which it has to climb about 1.8 eV in r²SCAN+rVV10, more than the barrier from that side. In r²SCAN+rVV10 the opening holds the atom 2.6 eV more tightly than the perfect sheet does, so getting away costs more than passing.", "energies": {"barrier_from_above_eV": {"r²SCAN+rVV10": 1.95, "HSE06+rVV10": 1.9, "rev-vdW-DF2": 1.71, "RPBE": 1.79}, "barrier_from_below_eV": {"r²SCAN+rVV10": 0.87, "HSE06+rVV10": 1.18, "rev-vdW-DF2": 0.38, "RPBE": 0.64}, "binding_energy_eV": {"r²SCAN+rVV10": 2.89, "HSE06+rVV10": 2.02, "rev-vdW-DF2": 3.12, "RPBE": 2.54}, "top_over_the_free_atom_eV": {"r²SCAN+rVV10": -0.35, "HSE06+rVV10": 0.26, "rev-vdW-DF2": -0.52, "RPBE": 0.11}, "top_over_the_deepest_minimum_eV": {"r²SCAN+rVV10": 2.54, "HSE06+rVV10": 2.28, "rev-vdW-DF2": 2.6, "RPBE": 2.66}, "deepest_minimum_over_the_solid_metal_eV": {"r²SCAN+rVV10": 0.57}, "top_over_the_solid_metal_eV": {"r²SCAN+rVV10": 3.11}, "deepest_minimum_over_an_adatom_on_the_perfect_sheet_eV": {"r²SCAN+rVV10": -2.6, "HSE06+rVV10": -2.06, "rev-vdW-DF2": -2.8, "RPBE": -2.62}, "top_over_an_adatom_on_the_perfect_sheet_eV": {"r²SCAN+rVV10": -0.06, "HSE06+rVV10": 0.22, "rev-vdW-DF2": -0.2, "RPBE": 0.04}}, "agreement": {"barrier_from_above": "The 4 functionals span 0.24 eV (12% of r²SCAN+rVV10's value), and agree on the sign.", "binding_energy": "The 4 functionals span 1.10 eV (38% of r²SCAN+rVV10's value), and agree on the sign.", "top_over_the_free_atom": "The 4 functionals span 0.78 eV (223% of r²SCAN+rVV10's value), and differ in sign."}, "landing_from_above": {"height_A": 2.7, "nearest_neighbours_A": {"Ga": [2.49, 2.49, 2.49]}, "guest_hirshfeld_moment_muB": 3.78, "guest_bader_charge_e": 0.41, "largest_move_of_a_sheet_atom_A": 0.2, "cell_moment_muB": {"r²SCAN+rVV10": 3.0, "HSE06+rVV10": 3.0, "rev-vdW-DF2": 3.0, "RPBE": 3.0}, "highest_filled_and_lowest_empty_level_from_the_upper_vacuum_eV": {"r²SCAN+rVV10": [-5.43, -3.75], "HSE06+rVV10": [-5.63, -3.66]}}, "landing_from_below": {"height_A": -4.01, "nearest_neighbours_A": {"S": [2.6, 2.64, 2.66]}, "guest_hirshfeld_moment_muB": 5.49, "guest_bader_charge_e": 0.77, "largest_move_of_a_sheet_atom_A": 0.42, "cell_moment_muB": {"r²SCAN+rVV10": 5.0, "HSE06+rVV10": 7.0, "rev-vdW-DF2": 5.0, "RPBE": 5.0}, "highest_filled_and_lowest_empty_level_from_the_upper_vacuum_eV": {"r²SCAN+rVV10": [-5.06, -4.45], "HSE06+rVV10": [-5.22, -4.34]}}, "deepest_minimum": {"height_A": 0.3, "nearest_neighbours_A": {"Ga": [2.34, 2.34, 2.34, 2.48, 2.48, 2.48]}, "guest_hirshfeld_moment_muB": 2.92, "guest_bader_charge_e": 0.29, "largest_move_of_a_sheet_atom_A": 0.37, "cell_moment_muB": {"r²SCAN+rVV10": 3.0, "HSE06+rVV10": 3.0, "rev-vdW-DF2": 3.0, "RPBE": 3.0}, "highest_filled_and_lowest_empty_level_from_the_upper_vacuum_eV": {"r²SCAN+rVV10": [-5.43, -4.23], "HSE06+rVV10": [-5.81, -3.81]}}, "top_of_the_path": {"height_A": -1.57, "nearest_neighbours_A": {"S": [2.24, 2.38, 2.4], "Ga": [2.41, 2.52, 2.54]}, "guest_hirshfeld_moment_muB": 3.66, "guest_bader_charge_e": 0.87, "sheet_bonds_opened": ["Ga–S from 2.33 to 3.44 Å"], "largest_move_of_a_sheet_atom_A": 0.79, "cell_moment_muB": {"r²SCAN+rVV10": 3.0, "HSE06+rVV10": 3.0, "rev-vdW-DF2": 3.0, "RPBE": 3.0}, "highest_filled_and_lowest_empty_level_from_the_upper_vacuum_eV": {"r²SCAN+rVV10": [-5.19, -4.57], "HSE06+rVV10": [-5.33, -4.46]}, "energy_of_bending_the_sheet_alone_eV": 2.61}, "path": {"about": "From above to below, in r²SCAN+rVV10, without the finer mesh. Energies count from the landing from above, and the images' include the smearing's entropy.", "steps": [{"minimum_eV": 0.0, "height_A": 2.7, "nearest_neighbours_A": {"Ga": [2.49, 2.49, 2.49]}}, {"hop": "climbed", "top_eV": 1.24, "images_height_A": [2.7, 2.68, 2.47, 1.79, 1.09, 0.6, 0.23, 0.16, 0.3], "images_eV": [0.0, 0.06, 0.16, 0.8, 1.24, 0.82, -0.12, -0.5, -0.6], "images_cell_moment_muB": [3.0, 3.0, 3.0, 3.0, 3.0, 3.0, 3.0, 3.0, 3.0]}, {"minimum_eV": -0.6, "height_A": 0.3, "nearest_neighbours_A": {"Ga": [2.34, 2.34, 2.34, 2.48, 2.48, 2.48]}}, {"hop": "climbed", "top_eV": 1.93, "images_height_A": [0.3, 0.47, 0.49, 0.39, 0.04, -1.57, -2.94, -2.61, -2.92], "images_eV": [-0.6, 1.25, 1.21, 1.01, 1.08, 1.93, 1.28, 1.43, 1.13], "images_cell_moment_muB": [3.0, 3.0, 3.0, 3.0, 3.0, 3.0, 3.0, 3.0, 5.0], "its_dips_relaxed": [{"minimum_eV": -0.6, "height_A": 0.3, "nearest_neighbours_A": {"Ga": [2.34, 2.34, 2.34, 2.48, 2.48, 2.48]}}, {"minimum_eV": 1.13, "height_A": -2.92, "nearest_neighbours_A": {"S": [2.25, 2.26, 2.55], "Ga": [2.47]}}]}, {"minimum_eV": 1.13, "height_A": -2.92, "nearest_neighbours_A": {"S": [2.25, 2.26, 2.55], "Ga": [2.47]}}, {"hop": "climbed", "top_eV": 1.49, "images_height_A": [-2.92, -3.29, -3.54, -4.0, -4.01], "images_eV": [1.13, 1.49, 1.27, 1.13, 1.11], "images_cell_moment_muB": [5.0, 5.0, 5.0, 5.0, 5.0]}, {"minimum_eV": 1.11, "height_A": -4.01, "nearest_neighbours_A": {"S": [2.6, 2.64, 2.66]}}], "crosses_this_far_from_the_axis_A": 2.2}, "structures": {"about": "Cartesian positions in Å, from r²SCAN+rVV10, of the guest and of 24 of the sheet's atoms about its way.", "cell": [[14.308, 0.0, 0.0], [-7.154, 12.391, 0.0], [0.0, 0.0, 19.0]], "empty": ["Ga -1.56 0.90 1.17", "Ga -1.74 1.00 -1.29", "S 0.00 0.00 -2.47", "S -1.74 2.99 2.26", "S -1.79 3.10 -2.29", "Ga 0.00 -1.80 1.17", "Ga 0.00 -2.01 -1.29", "S 1.72 -3.00 2.26", "S 1.79 -3.10 -2.29", "Ga 1.56 0.90 1.17", "Ga 1.74 1.00 -1.29", "S 3.46 0.01 2.26", "S 3.58 0.00 -2.29", "S 1.74 2.99 2.26", "S 1.79 3.10 -2.29", "Ga 3.57 -2.06 1.22", "Ga 3.59 -2.07 -1.22", "S -3.46 0.01 2.26", "S -3.58 0.00 -2.29", "Ga -1.77 -5.13 1.24", "Ga -3.57 -2.06 1.22", "Ga -3.59 -2.07 -1.22", "S -1.72 -3.00 2.26", "S -1.79 -3.10 -2.29"], "landing_from_above": ["Mn 0.00 0.00 2.67", "Ga -1.73 1.00 1.19", "Ga -1.79 1.03 -1.25", "S 0.00 0.00 -2.33", "S -1.78 3.08 2.29", "S -1.79 3.11 -2.31", "Ga 0.00 -2.00 1.18", "Ga 0.00 -2.07 -1.26", "S 1.78 -3.08 2.29", "S 1.80 -3.10 -2.31", "Ga 1.73 1.00 1.19", "Ga 1.79 1.03 -1.25", "S 3.56 0.00 2.29", "S 3.59 -0.01 -2.31", "S 1.78 3.08 2.29", "S 1.79 3.11 -2.31", "Ga 3.57 -2.06 1.22", "Ga 3.58 -2.06 -1.22", "S -3.56 0.00 2.29", "S -3.59 -0.01 -2.31", "Ga -1.79 -5.16 1.23", "Ga -3.57 -2.06 1.22", "Ga -3.58 -2.06 -1.22", "S -1.78 -3.08 2.29", "S -1.80 -3.10 -2.31"], "landing_from_below": ["Mn -1.84 -1.01 -3.97", "Ga -1.20 0.71 1.29", "Ga -1.66 1.02 -1.10", "S 0.02 -0.05 -2.42", "S -1.70 2.97 2.26", "S -1.76 3.06 -2.25", "Ga -0.19 -1.83 1.25", "Ga 0.04 -2.09 -1.19", "S 1.66 -2.98 2.24", "S 1.79 -3.12 -2.34", "Ga 1.51 1.10 1.19", "Ga 1.84 1.07 -1.28", "S 3.41 0.06 2.21", "S 3.61 0.00 -2.36", "S 1.80 3.14 2.29", "S 1.79 3.14 -2.36", "Ga 3.48 -2.01 1.19", "Ga 3.57 -2.06 -1.25", "S -3.43 0.00 2.27", "S -3.52 -0.02 -2.20", "Ga -1.79 -5.15 1.22", "Ga -3.60 -2.07 1.32", "Ga -3.62 -2.11 -1.12", "S -1.82 -3.13 2.33", "S -1.82 -3.08 -2.30"], "deepest_minimum": ["Mn 0.00 0.00 0.07", "Ga -1.66 0.96 1.41", "Ga -1.70 0.98 -1.46", "S 0.00 0.00 -2.84", "S -1.79 3.09 2.33", "S -1.79 3.13 -2.33", "Ga 0.00 -1.92 1.41", "Ga 0.00 -1.96 -1.46", "S 1.78 -3.09 2.33", "S 1.81 -3.12 -2.33", "Ga 1.66 0.96 1.41", "Ga 1.70 0.98 -1.46", "S 3.57 0.00 2.33", "S 3.61 -0.01 -2.33", "S 1.79 3.09 2.33", "S 1.79 3.13 -2.33", "Ga 3.55 -2.05 1.23", "Ga 3.56 -2.06 -1.22", "S -3.57 0.00 2.33", "S -3.61 -0.01 -2.33", "Ga -1.77 -5.15 1.23", "Ga -3.55 -2.05 1.23", "Ga -3.56 -2.06 -1.22", "S -1.78 -3.09 2.33", "S -1.81 -3.12 -2.33"], "top_of_the_path": ["Mn -1.57 -1.25 -1.59", "Ga -1.30 0.78 1.25", "Ga -1.60 1.23 -1.16", "S 0.13 0.13 -2.53", "S -1.74 2.99 2.30", "S -1.79 3.16 -2.32", "Ga -0.16 -1.71 1.23", "Ga 0.73 -1.78 -1.08", "S 1.64 -2.98 2.26", "S 1.91 -3.16 -2.45", "Ga 1.57 1.02 1.14", "Ga 1.87 1.09 -1.29", "S 3.44 0.03 2.21", "S 3.66 0.01 -2.32", "S 1.75 3.06 2.30", "S 1.80 3.16 -2.35", "Ga 3.48 -2.05 1.20", "Ga 3.61 -2.07 -1.25", "S -3.41 -0.02 2.19", "S -3.56 -0.06 -2.22", "Ga -1.80 -5.18 1.22", "Ga -3.64 -2.12 1.26", "Ga -3.86 -2.28 -1.19", "S -1.82 -3.10 2.26", "S -2.07 -3.27 -2.42"]}, "run_times": ["relaxation with r²SCAN+rVV10 in our DFT code (4 atoms): 8 s on 8 vCPUs (AMD EPYC).", "starting structures, relaxed by the learned potential PET-MAD-S 1.6 (63 atoms): 28 s on 4 vCPUs (AMD EPYC).", "r²SCAN+rVV10 relaxations in our DFT code, with searches for lower electronic states, 24 runs (63 to 64 atoms): 27 to 715 s each on 16 vCPUs (AMD EPYC, Intel Xeon).", "a search for resting places and paths, by the learned potential PET-MAD-S 1.6 (64 atoms): 339 s on 8 vCPUs (Intel Xeon).", "r²SCAN+rVV10 climbing elastic band in our DFT code, with a search for lower electronic states at its top, 3 runs (64 atoms): 656 to 5,189 s each on 16 vCPUs (AMD EPYC, Intel Xeon).", "single points in our DFT code, with searches for lower electronic states, by r²SCAN+rVV10, rev-vdW-DF2, RPBE, 6 runs (1 to 64 atoms): 38 to 866 s each on 16 vCPUs (AMD EPYC, Intel Xeon).", "HSE06+rVV10 single point in our DFT code, started from r²SCAN+rVV10's, with searches for lower electronic states, 4 runs (64 atoms): 358 to 1,141 s each on 16 vCPUs (AMD EPYC, Intel Xeon).", "single points in our DFT code, with searches for lower electronic states, by r²SCAN+rVV10 (63 atoms): 37 s on 16 vCPUs (AMD EPYC).", "HSE06+rVV10 single point in our DFT code, started from r²SCAN+rVV10's, with searches for lower electronic states, 2 runs (1 to 63 atoms): 14 to 20 s each on one H200.", "r²SCAN+rVV10 relaxation of the solid metal in our DFT code (2 atoms): 13 s on 8 vCPUs (AMD EPYC)."]}